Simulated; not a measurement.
{"material": "amorphous SiO₂/largely crystalline HfO₂ with an oxide layer of 75% Nb and 25% Ge", "family": "dipole layers between amorphous silica and largely crystalline hafnia", "design": {"dopant": "Ge", "codopant": "Nb", "share": 75}, "added_cations_1e14_per_cm2": {"Ge": 1.81, "Nb": 5.44}, "method": "Learned potentials made this structure. NEP89 quenched the two films, and PET-MAD relaxed them, and then, with every mass set to 25 u, melted the middle of the stack at 5000 K, held it at 3200 K for 4.5 ps, cooled it to 1400 K in 9 ps and then to 100 K, and relaxed it. r²SCAN at 500 eV (PAW, Γ point, dipole correction) then relaxed it for up to 12 steps, towards 0.12 eV/Å. Atoms tagged 0 stayed where the potentials put them, and those tagged 2 moved as one body. The undoped stacks' and crystalline oxides' values were calculated beforehand in the DFT code, with the same PAW files. A threshold shift is the vacuum step of a blank, which is the same stack with a layer of HfO₂, less this stack's.", "check_against_measurements": "This method missed its check: for six elements, differences between mean shifts were 0.32 V off, where 0.25 was allowed and predicting no change gives 0.44. That supports a large change's direction, and not its size. The other quantities are unchecked. No measured shift was compared for Ge. No measured shift was compared for Nb.", "limits": "There is no silicon channel, gate metal or fixed charge, and the layer was put at the interface by hand. The potentials have no explicit long-range electrostatics. PET-MAD's energies favour large dipoles more than r²SCAN's do, so it probably exaggerates differences between layers. The slab's free faces can set its gap. The melt's height is fixed by an assumed volume for each oxide, which the added thickness mostly repeats.", "note": "This is one small glass. Its step scatters from glass to glass by 0.6 to 1.2 V, depending on the layer, so only the mean of many is a prediction. A state's shares are as the DFT code divides it among the atoms, and another division would give other shares.", "zero_of_the_shifts": "The blank only adds HfO₂ to HfO₂, which should shift nothing, yet its vacuum step lies 0.26 ± 0.05 V from that of the stack with no layer, for an unknown cause. So the zero of these shifts is unsure by about that much, and those from the blank were mostly more negative than the measured ones. This layer's mean shift is negative from the blank and positive from the stack with no layer, so the calculation doesn't show which way it moves a threshold.", "threshold_shift_of_all_cells_V": {"mean": -0.16, "standard_error": 0.061, "cells": 126, "mean_from_the_stack_with_no_layer": 0.1}, "r2SCAN": {"vacuum_step_hafnia_less_silica_eV": -0.957, "slab_gap_eV": 2.899, "highest_filled_state_shares": {"O": 0.95, "Si": 0.0, "Hf": 0.05, "Nb": 0.0, "Ge": 0.0}, "lowest_empty_state_shares": {"O": 0.34, "Si": 0.01, "Hf": 0.07, "Nb": 0.58, "Ge": 0.0}, "threshold_shift_V": -0.504, "largest_force_left_eV_per_angstrom": 0.475, "dopants": {"Ge": {"effective_coordination_number": 4.25, "oxygen_bond_angstrom": 1.792, "share_of_its_oxygens_on_Si": 0.33, "share_of_its_oxygens_on_Hf": 0.56}, "Nb": {"effective_coordination_number": 4.69, "oxygen_bond_angstrom": 1.904, "share_of_its_oxygens_on_Si": 0.39, "share_of_its_oxygens_on_Hf": 0.5}}, "Si_O_Si_bridges": 40, "oxygens_on_one_Si": 16, "O_O_bonds": 0}, "structure_from_the_learned_potentials": {"cell_angstrom": [10.5, 10.5, 30.0], "elements": "O Si O O O O O O O O O O O Si Si Si O O Si Si O O O O Si Si O Si Si O Si O Si O O O O Si O Si Si O O O Si O O O O O Si O O O O O O O Si O Si O Si O O Si Si Si Si O O O Hf O O Hf Hf O O O O O O O O O O O O Hf O O O Hf O Hf O O O O O O Hf O Hf O O Hf Hf Hf O O Hf O O O Hf Hf O O O O Hf O Hf Hf O Hf O Hf O Hf O O Hf Hf O O O Hf O O O Hf Nb O O O Ge Nb O O O O O O O O Nb Nb Nb O Nb O O O O O O O Ge", "tags": "011001110001000011001101111100011001001110000010100101100001111000110011111211222221112122211112112122211122112122221122112121221122211222111212111111111111111111111111111", "positions_angstrom": [[9.02, 7.674, 6.253], [0.991, 10.21, 11.695], [2.156, 4.611, 9.794], [6.569, 7.898, 8.863], [5.704, 0.952, 7.905], [4.836, 7.996, 12.496], [9.857, 6.584, 12.863], [3.75, 3.825, 14.573], [7.184, 9.766, 6.315], [5.627, 4.313, 5.687], [6.888, 3.154, 7.572], [1.015, 3.06, 11.581], [9.786, 10.264, 6.213], [10.114, 6.482, 6.591], [3.222, 9.884, 6.533], [6.782, 3.162, 5.944], [4.126, 2.587, 16.866], [6.22, 10.212, 16.243], [4.653, 4.762, 6.953], [9.652, 3.538, 6.228], [5.697, 6.19, 10.582], [0.586, 6.743, 10.57], [3.261, 10.345, 8.085], [5.804, 2.279, 9.956], [7.257, 9.545, 15.21], [1.998, 6.247, 9.945], [1.774, 9.866, 10.304], [10.045, 7.547, 11.517], [9.175, 4.836, 8.85], [6.327, 1.685, 5.453], [5.993, 0.391, 6.381], [7.01, 10.149, 10.228], [2.69, 0.11, 14.18], [0.166, 2.249, 6.086], [3.303, 5.57, 6.528], [8.684, 8.024, 10.712], [5.41, 5.811, 7.919], [2.508, 6.942, 6.945], [3.163, 6.732, 10.955], [4.425, 2.532, 15.266], [7.752, 8.837, 9.583], [2.224, 7.022, 8.538], [3.272, 8.268, 6.453], [9.987, 6.098, 8.183], [8.67, 9.215, 6.744], [1.891, 0.118, 5.912], [0.307, 8.826, 12.172], [4.352, 3.371, 7.789], [6.679, 1.489, 12.156], [10.084, 5.055, 5.781], [0.534, 0.724, 6.615], [9.686, 4.278, 10.257], [1.067, 7.062, 6.234], [2.055, 8.077, 19.545], [6.523, 8.286, 14.522], [8.748, 9.251, 8.365], [8.274, 3.358, 5.372], [9.363, 3.619, 7.811], [5.638, 2.512, 8.378], [3.455, 3.482, 11.848], [6.938, 1.249, 10.58], [9.13, 6.939, 19.223], [2.338, 3.228, 10.68], [4.597, 10.316, 5.813], [0.81, 0.624, 8.245], [6.348, 6.304, 9.119], [3.483, 4.478, 13.133], [4.601, 6.629, 11.664], [2.168, 0.381, 9.135], [7.698, 5.417, 9.114], [8.356, 1.888, 10.118], [2.582, 1.868, 9.793], [1.43, 9.234, 16.551], [10.385, 2.755, 17.489], [9.072, 6.168, 16.64], [2.02, 0.752, 24.196], [3.278, 9.6, 19.361], [3.48, 9.219, 14.514], [3.769, 7.151, 24.627], [3.769, 9.958, 24.568], [7.268, 9.96, 24.576], [7.271, 1.902, 24.626], [3.769, 4.709, 24.573], [7.37, 3.628, 20.986], [0.529, 0.28, 17.674], [0.34, 6.157, 20.92], [9.009, 4.756, 22.62], [1.07, 5.729, 18.638], [9.018, 7.477, 22.812], [9.018, 0.755, 24.198], [5.518, 10.004, 22.614], [7.182, 8.672, 21.007], [1.12, 7.597, 15.175], [5.465, 4.626, 20.467], [2.482, 1.035, 19.605], [2.019, 6.003, 24.2], [8.9, 4.257, 18.964], [0.163, 8.169, 17.756], [9.008, 10.004, 22.614], [8.66, 3.103, 12.715], [7.267, 4.711, 24.581], [5.518, 4.755, 22.619], [5.52, 0.754, 24.199], [2.262, 3.46, 18.729], [8.811, 5.409, 20.627], [4.012, 8.756, 21.045], [3.769, 1.899, 24.626], [0.27, 3.34, 23.1], [6.41, 10.241, 18.207], [2.057, 4.934, 20.43], [2.017, 4.751, 22.617], [5.289, 5.909, 18.734], [3.771, 8.589, 23.097], [2.02, 2.225, 22.808], [5.519, 7.476, 22.814], [2.017, 10.0, 22.613], [9.514, 1.116, 16.633], [10.299, 4.807, 17.449], [0.267, 9.959, 24.565], [0.27, 7.151, 24.626], [3.784, 3.4, 20.746], [4.692, 0.711, 18.738], [0.27, 8.588, 23.096], [0.624, 3.418, 20.786], [7.269, 3.345, 23.103], [8.665, 9.992, 20.537], [7.271, 7.153, 24.628], [3.77, 3.34, 23.1], [0.404, 4.823, 15.472], [7.775, 2.447, 19.352], [0.271, 1.9, 24.625], [9.018, 6.005, 24.203], [5.522, 2.227, 22.814], [10.328, 8.842, 20.713], [5.482, 7.58, 20.434], [5.52, 6.004, 24.204], [9.019, 2.228, 22.812], [0.268, 4.709, 24.571], [3.911, 5.978, 20.752], [0.786, 2.017, 19.261], [2.115, 5.388, 13.28], [2.019, 7.474, 22.81], [6.439, 4.854, 16.311], [7.269, 8.594, 23.1], [8.78, 7.815, 17.442], [5.222, 8.736, 18.841], [7.807, 1.446, 17.566], [9.485, 1.362, 19.931], [4.786, 8.08, 14.253], [7.499, 1.922, 13.834], [7.012, 0.733, 19.999], [4.679, 5.507, 12.833], [4.409, 6.879, 15.481], [7.621, 0.058, 14.013], [6.016, 2.481, 14.84], [3.1, 9.368, 17.378], [1.357, 0.121, 15.107], [8.734, 9.343, 15.995], [3.939, 2.426, 18.788], [9.688, 2.642, 11.268], [0.669, 6.131, 14.217], [2.201, 0.207, 12.654], [5.62, 6.241, 16.886], [5.731, 3.168, 19.007], [9.028, 2.013, 14.978], [8.239, 9.379, 18.621], [6.937, 6.1, 20.729], [3.726, 1.273, 14.559], [6.896, 7.619, 17.128], [10.308, 0.791, 11.544], [0.425, 7.492, 19.625]]}, "structure_after_r2SCAN": {"cell_angstrom": [10.5, 10.5, 30.0], "elements": "O Si O O O O O O O O O O O Si Si Si O O Si Si O O O O Si Si O Si Si O Si O Si O O O O Si O Si Si O O O Si O O O O O Si O O O O O O O Si O Si O Si O O Si Si Si Si O O O Hf O O Hf Hf O O O O O O O O O O O O Hf O O O Hf O Hf O O O O O O Hf O Hf O O Hf Hf Hf O O Hf O O O Hf Hf O O O O Hf O Hf Hf O Hf O Hf O Hf O O Hf Hf O O O Hf O O O Hf Nb O O O Ge Nb O O O O O O O O Nb Nb Nb O Nb O O O O O O O Ge", "tags": "011001110001000011001101111100011001001110000010100101100001111000110011111211222221112122211112112122211122112122221122112121221122211222111212111111111111111111111111111", "positions_angstrom": [[9.02, 7.674, 6.253], [0.89, 10.156, 11.642], [2.133, 4.56, 9.763], [6.569, 7.898, 8.863], [5.704, 0.952, 7.905], [4.634, 7.951, 12.501], [9.798, 6.448, 12.772], [3.806, 3.694, 14.546], [7.184, 9.766, 6.315], [5.627, 4.313, 5.687], [6.888, 3.154, 7.572], [1.014, 2.977, 11.542], [9.786, 10.264, 6.213], [10.114, 6.482, 6.591], [3.222, 9.884, 6.533], [6.782, 3.162, 5.944], [4.132, 2.246, 16.837], [6.19, 9.963, 16.163], [4.653, 4.762, 6.953], [9.652, 3.538, 6.228], [5.701, 6.212, 10.59], [0.574, 6.703, 10.535], [3.261, 10.345, 8.085], [5.807, 2.257, 9.965], [7.296, 9.358, 15.157], [1.982, 6.197, 9.918], [1.739, 9.858, 10.287], [10.0, 7.465, 11.48], [9.175, 4.836, 8.85], [6.327, 1.685, 5.453], [5.993, 0.391, 6.381], [7.022, 10.134, 10.219], [2.518, 0.038, 14.166], [0.166, 2.249, 6.086], [3.303, 5.57, 6.528], [8.648, 7.958, 10.676], [5.41, 5.811, 7.919], [2.508, 6.942, 6.945], [3.149, 6.63, 10.931], [4.395, 2.352, 15.244], [7.752, 8.823, 9.574], [2.224, 7.022, 8.538], [3.272, 8.268, 6.453], [9.987, 6.098, 8.183], [8.67, 9.215, 6.744], [1.891, 0.118, 5.912], [0.228, 8.767, 12.124], [4.352, 3.371, 7.789], [6.782, 1.377, 12.196], [10.084, 5.055, 5.781], [0.534, 0.724, 6.615], [9.689, 4.276, 10.26], [1.067, 7.062, 6.234], [1.986, 7.636, 19.251], [6.469, 8.316, 14.244], [8.748, 9.251, 8.365], [8.274, 3.358, 5.372], [9.363, 3.619, 7.811], [5.638, 2.512, 8.378], [3.497, 3.378, 11.798], [6.948, 1.227, 10.594], [9.292, 6.373, 19.116], [2.342, 3.187, 10.657], [4.597, 10.316, 5.813], [0.81, 0.624, 8.245], [6.348, 6.304, 9.119], [3.538, 4.347, 13.102], [4.57, 6.572, 11.666], [2.168, 0.381, 9.135], [7.698, 5.417, 9.114], [8.335, 1.906, 10.081], [2.615, 1.846, 9.764], [1.484, 8.89, 16.399], [10.537, 2.292, 17.33], [8.876, 5.594, 16.664], [2.082, 0.129, 24.109], [3.35, 9.068, 19.258], [3.292, 9.141, 14.527], [3.831, 6.528, 24.541], [3.83, 9.335, 24.482], [7.329, 9.336, 24.489], [7.332, 1.278, 24.54], [3.831, 4.085, 24.487], [7.446, 3.023, 20.897], [0.478, -0.191, 17.596], [0.426, 5.55, 20.911], [9.071, 4.132, 22.533], [1.102, 5.189, 18.575], [9.08, 6.853, 22.725], [9.08, 0.131, 24.112], [5.58, 9.38, 22.528], [7.25, 8.111, 20.918], [1.186, 7.386, 14.873], [5.56, 4.076, 20.381], [2.525, 0.482, 19.467], [2.081, 5.38, 24.114], [8.966, 3.672, 18.886], [0.162, 7.638, 17.262], [9.07, 9.38, 22.527], [8.705, 3.065, 12.752], [7.329, 4.087, 24.495], [5.58, 4.131, 22.532], [5.582, 0.13, 24.113], [2.325, 2.909, 18.721], [8.883, 4.802, 20.563], [4.018, 8.095, 20.919], [3.831, 1.276, 24.539], [0.332, 2.716, 23.013], [6.509, 9.674, 18.085], [2.098, 4.297, 20.37], [2.079, 4.127, 22.531], [5.523, 5.531, 18.711], [3.833, 7.965, 23.01], [2.082, 1.601, 22.722], [5.581, 6.852, 22.728], [2.078, 9.376, 22.526], [9.649, 0.714, 16.317], [10.296, 4.332, 17.344], [0.329, 9.335, 24.479], [0.332, 6.528, 24.539], [3.918, 2.748, 20.663], [4.788, 0.165, 18.674], [0.332, 7.964, 23.009], [0.653, 2.82, 20.722], [7.331, 2.721, 23.016], [8.761, 9.436, 20.466], [7.332, 6.529, 24.542], [3.832, 2.716, 23.013], [0.443, 4.657, 15.405], [7.857, 1.863, 19.237], [0.333, 1.276, 24.538], [9.08, 5.382, 24.116], [5.583, 1.603, 22.727], [10.395, 8.233, 20.673], [5.594, 7.042, 20.346], [5.582, 5.381, 24.117], [9.081, 1.604, 22.725], [0.33, 4.086, 24.484], [3.939, 5.322, 20.609], [0.814, 1.455, 19.109], [2.127, 5.178, 13.174], [2.081, 6.85, 22.724], [6.147, 4.716, 16.095], [7.331, 7.97, 23.013], [8.846, 7.334, 17.316], [5.264, 8.179, 18.717], [8.021, 0.855, 17.459], [9.555, 0.796, 19.891], [4.707, 8.083, 14.247], [7.568, 1.879, 13.904], [7.089, 0.146, 19.869], [4.698, 5.426, 12.813], [4.383, 6.892, 15.481], [7.916, 0.034, 14.188], [5.981, 2.231, 14.822], [3.128, 9.01, 17.28], [1.162, -0.017, 15.097], [8.738, 8.97, 15.921], [4.009, 1.881, 18.754], [9.66, 2.62, 11.25], [0.651, 5.891, 14.061], [2.041, 0.164, 12.652], [5.554, 6.109, 16.868], [5.819, 2.636, 18.909], [8.98, 2.174, 15.132], [8.304, 8.748, 18.593], [7.042, 5.519, 20.721], [3.563, 1.185, 14.517], [6.91, 7.415, 16.831], [10.214, 0.743, 11.504], [0.492, 6.848, 19.638]]}, "run_times": ["melt and quench of 2 cells with the learned potential PET-MAD, 64 runs (171 atoms): 3,231 to 6,951 s each on 4 vCPUs (AMD EPYC).", "r²SCAN relaxation, 127 runs (171 atoms): 97 to 907 s each on 16 vCPUs (AMD EPYC, Intel Xeon).", "HSE06 single point, 4 runs (171 atoms): 388 to 1,281 s each on 16 vCPUs (AMD EPYC, Intel Xeon)."]}